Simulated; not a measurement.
{"material": "amorphous La₅₉Si₄₁ oxide", "nominal_atomic_percent": {"La": 21.81, "O": 63.03, "Si": 15.16}, "how_its_cells_were_made": "The learned potential PET-MAD-S 1.6 cooled 6 melts of about 100 atoms (starting temperature 4000 to 4500 K) at 88 to 98 K/ps, with its pressure corrected to DFT's, to 45% of their starting temperature, and then to 300 K in a few ps. VASP, in r²SCAN+rVV10 without spin, then relaxed each glass's atoms and volume at 0 K. Springs kept the hot anions from pairing. So fast a quench leaves more disorder than a real glass has, and the composition may really crystallise or unmix.", "cell": "Number 4 of 6. One cell's values scatter about the glass's.", "atoms_in_the_cell": {"La": 22, "O": 63, "Si": 15}, "structure": {"method": "A learned potential's quench, last relaxed in r²SCAN+rVV10 by our DFT code.", "cubic_cell_side_angstrom": 11.394, "positions_angstrom": {"La": [[3.91, 11.32, 0.16], [8.72, 10.03, 5.78], [1.98, 2.23, 9.31], [5.67, 8.8, 3.97], [8.25, 6.06, 5.71], [4.19, 7.29, 0.48], [1.36, 7.66, 7.05], [2.74, 6.39, 3.67], [0.71, 9.89, 10.71], [0.68, 6.43, 11.28], [10.02, 4.24, 2.85], [3.38, 0.01, 6.55], [6.82, 2.33, 1.1], [7.18, 7.36, 9.36], [3.23, 3.61, 1.08], [11.12, 3.21, 6.14], [4.78, 3.67, 6.06], [5.69, 1.87, 8.99], [9.09, 8.23, 1.89], [9.29, 3.59, 9.94], [0.06, 11.24, 3.3], [8.82, 11.32, 9.7]], "O": [[9.41, 4.27, 5.09], [2.16, 3.21, 5.79], [10.7, 10.56, 8.54], [10.54, 9.1, 3.66], [5.76, 10.12, 6.04], [11.37, 5.52, 7.04], [6.79, 2.93, 7.05], [4.17, 2.15, 10.77], [3.5, 6.28, 7.87], [1.98, 10.25, 4.35], [9.58, 5.79, 0.77], [2.4, 5.87, 1.48], [4.63, 1.53, 4.88], [10.15, 7.96, 6.02], [7.49, 4.37, 11.29], [5.31, 9.24, 11.24], [0.96, 1.11, 7.4], [4.7, 4.07, 8.48], [3.74, 1.82, 7.64], [9.38, 2.66, 7.65], [5.44, 4.28, 1.79], [10.87, 1.67, 10.05], [2.41, 1.74, 3.49], [6.89, 9.37, 2.0], [3.52, 4.11, 3.76], [8.02, 9.48, 11.01], [1.3, 2.39, 0.4], [7.74, 1.88, 10.27], [5.14, 10.98, 8.46], [6.41, 0.08, 0.37], [3.42, 8.52, 2.73], [10.01, 6.61, 3.65], [7.4, 9.35, 8.04], [8.11, 2.46, 2.98], [10.48, 1.95, 3.98], [10.92, 8.36, 0.58], [5.19, 6.64, 2.83], [4.94, 8.48, 7.95], [6.12, 6.35, 7.06], [10.09, 2.85, 0.83], [4.0, 7.43, 5.64], [11.24, 4.83, 9.56], [10.82, 11.02, 5.9], [2.05, 10.55, 1.67], [4.17, 10.93, 3.22], [1.52, 9.95, 7.29], [4.58, 1.71, 2.03], [7.63, 5.47, 2.39], [8.93, 11.26, 3.57], [7.69, 8.17, 4.66], [10.97, 0.27, 0.87], [2.25, 8.14, 10.93], [9.06, 5.96, 8.47], [5.14, 6.3, 9.92], [2.88, 4.96, 10.25], [7.75, 0.57, 7.74], [7.27, 7.0, 0.3], [6.23, 4.86, 4.49], [0.95, 7.37, 4.76], [0.91, 4.05, 3.62], [2.28, 0.1, 10.03], [8.35, 1.43, 5.46], [0.01, 7.34, 8.96]], "Si": [[4.03, 1.19, 3.44], [5.89, 9.82, 7.63], [2.2, 3.26, 4.19], [6.68, 9.87, 0.48], [10.71, 5.94, 8.46], [4.71, 7.12, 7.06], [2.8, 9.98, 2.99], [4.05, 5.33, 9.19], [0.26, 11.03, 7.3], [8.91, 1.44, 3.94], [10.77, 7.74, 4.53], [11.17, 1.77, 0.27], [8.08, 1.96, 6.96], [6.05, 5.25, 2.94], [7.95, 5.63, 0.76]]}}, "density": {"method": "The volume that VASP's r²SCAN+rVV10 gave after the learned potential's quench.", "known_error": "It was 4% from the measured density (root mean square) in 45 oxide glasses and dense films.", "g_per_cm3": 5.03}, "thermal_conductivity": {"method": "Calculated by the harmonic theory of Allen and Feldman, in r²SCAN+rVV10 without spin, by our plane-wave PAW DFT code. That relaxed the cell's atoms again at its volume, to 0.003 eV/Å, and found its force constants by perturbation theory, at 500 eV and Γ. They were interpolated to 4×4×4 wavevectors, with the long-ranged forces of the Born charges. A mode's diffusivity sums its couplings to the others by the heat flux, and we gave that sum's delta function a Gaussian's standard deviation of 1 meV, which is four spacings of the lower half of the modes. The modes have Bose–Einstein statistics, and the structure is frozen at every temperature. Anharmonicity, the long free paths of sound waves, any electrons' heat and a film's interfaces are left out.", "known_error": "It usually reads low, and it failed its check on films. For about 55 bulk oxide glasses at room temperature, it gave a median 0.8 of the measured value, and 0.65 to 1.1 for eight in ten. About a quarter of those were measured as diffusivities, which we multiplied by our own heat capacities. For 19 oxide and nitride films the median was 0.8 too, but that range was 0.5 to 1.6, and it predicted the changes between one laboratory's films no better than assuming none. In–Zn and In–Ga–Zn oxides read 0.45 to 0.75, and no oxide of Hf or Zr could be checked. Other temperatures are nearly unchecked, and the cold values can be much lower still, as Si₃N₄'s was at 100 K.", "at_300_k_w_per_m_k": 0.634, "along_x_y_and_z_at_300_k_w_per_m_k": [0.61, 0.658, 0.635], "by_temperature_w_per_m_k": {"100 K": 0.378, "150 K": 0.482, "200 K": 0.551, "250 K": 0.599, "300 K": 0.634, "400 K": 0.68, "500 K": 0.707, "600 K": 0.724}}, "dielectric_response": {"method": "Perturbation theory in r²SCAN+rVV10 by our DFT code, on a shifted 2×2×2 mesh, with the ions' part from the harmonic modes at Γ. One soft mode can dominate that part in a cell.", "known_error": "These weren't themselves checked against measurements. In 356 oxide cells both constants were a median 2% above those of a method in VASP, whose static constant erred by about 25% against measured oxides. That one was 1.6 to 1.8 times too high for five of nine films with much La or Zr, and only 0.4 to 0.6 of the four highest measured constants, those of Nb₂O₅, SrTa₂O₆, LaLuO₃ and a bismuth borate.", "electronic_dielectric_constant": 3.47, "static_dielectric_constant": 18.1, "mean_born_charges_e": {"La": 4.05, "O": -2.16, "Si": 3.13}}, "run_times": ["r²SCAN+rVV10 relaxation, perturbation theory with a field and Allen–Feldman sums in our DFT code (100 atoms): 657 s on 16 vCPUs (AMD EPYC)."]}